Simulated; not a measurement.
{"formula": "SrIrIn6", "space_group": "Pmma", "property": "plasma frequency and Fermi velocity", "method": {"name": "r²SCAN", "program": "The DFT code and BoltzTraP2 26.3.1", "known_error": "In our tests on 28 metals, its plasma frequencies missed the measured ones by 13% in the median and were mostly too high, most of all in the magnets Fe and FeSn, at 1.7 and 2.6 times the measured."}, "notes": ["BoltzTraP2 interpolated the bands from 630 irreducible k-points. The sums over the Fermi surface are at 300 K, without spin–orbit coupling. The plasma frequency is Drude's, unscreened. All electrons are taken to have one mean free path λ, which isn't calculated. Correlations that make electrons heavier are left out."], "values": {"plasma_frequency_eV": 3.58, "rms_fermi_velocity_1e5_m_per_s": 6.91, "resistivity_times_mean_free_path_1e-16_ohm_m2": 27.9, "lowest_plasma_frequency_eV": 3.08, "highest_plasma_frequency_eV": 4.16, "resistivity_times_mean_free_path_along_best_axis_1e-16_ohm_m2": 22.3, "resistivity_times_mean_free_path_along_worst_axis_1e-16_ohm_m2": 34.9}, "structure": {"cell": {"a": 8.554, "b": 4.376, "c": 10.613}, "sites": [["Sr", "2e", 0.25, 0, 0.2937], ["Ir", "2e", 0.25, 0, 0.8579], ["In", "2a", 0, 0, 0], ["In", "2d", 0, 0.5, 0.5], ["In", "2e", 0.25, 0, 0.6021], ["In", "2f", 0.25, 0.5, 0.0428], ["In", "4j", 0.0612, 0.5, 0.7802]], "relaxed_in": "r²SCAN", "starting_structure": "a calculated one from the Open Quantum Materials Database"}, "ground_state": {"method": "r²SCAN", "program": "dft", "energy_above_hull_meV_per_atom": 0, "magnetic_order": "none"}, "notes_on_the_results": {"notes": ["The plasma frequency is 4.16 eV along b, 3.43 along a and 3.08 along c, with a root mean square of 3.58.", "The resistivity times λ is 22.3 × 10⁻¹⁶ Ω m² along b, 29.3 along a and 34.9 along c, with a harmonic mean of 27.9."]}, "run_times": {"this_property": ["r²SCAN single point with band energies, 7 runs (16 atoms, 120 k-points): from 16 s (bands at 46 k-points) to 49 s (bands at 630 k-points) on 16 vCPUs (AMD EPYC), summing to 3.7 min.", "BoltzTraP2, band interpolation and Boltzmann transport, 4 runs (16 atoms, 9 bands): from 3 s (46 irreducible k-points) to 7 s (630 irreducible k-points) on 4 vCPUs (AMD EPYC), summing to 19 s.", "Together these used 60 vCPU-minutes."]}}